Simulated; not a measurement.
{"formula": "CuCoCr4S8", "space_group": "F-43m", "property": "electric field gradients and quadrupole couplings", "method": {"name": "r²SCAN", "program": "dft", "known_error": "In our tests on 74 crystals, none a known magnet or with a U, 83 quadrupole couplings lay typically 10% from the measured ones, but small ones can be far off, and in four salts with nearly degenerate d orbitals Fe's Mössbauer splittings were mostly 1.6 to 3 times too large."}, "notes": ["The gradients are for atoms at rest. Vzz is the tensor's principal value of largest size. A coupling is the size of eQVzz/h, for the isotope's tabulated quadrupole moment Q (Stone, IAEA, INDC(NDS)-0833, 2021). A site's number counts its element's sites in the structure's order.", "The gradients are those of the magnetic state, whose order, uneven filling of the orbitals or slight distortion can give a site a gradient or an asymmetry that the structure's symmetry forbids. Where it makes a site's atoms differ, the largest is given. An NQR line leaves out the hyperfine field of that order, which would split it.", "The remaining notes are on the crystal's structure and ground state.", "Without a U, r²SCAN can turn an insulating sulfide or selenide with moments into a metal, as r²SCAN did GaV₄S₈ in our tests, though most such metals had no gap in HSE06 either.", "r²SCAN can give a metal moments that are too large, or that the real one lacks, and can choose the wrong order."], "caution": "Some of these results are doubtful; see the notes after them.", "values": {"sites": {"Cu": {"Vzz_1e21_V_per_m2": 0.0}, "Co": {"Vzz_1e21_V_per_m2": 0.0}, "Cr": {"Vzz_1e21_V_per_m2": -0.43, "asymmetry": 0.0, "isotope": "53Cr", "quadrupole_coupling_size_MHz": 1.55, "highest_NQR_line_MHz": 0.776}, "S1": {"Vzz_1e21_V_per_m2": 1.37, "asymmetry": 0.0, "Vzz_axis": "along ⟨111⟩ (towards a neighbouring Co)", "isotope": "33S", "quadrupole_coupling_size_MHz": 2.3, "highest_NQR_line_MHz": 1.15}, "S2": {"Vzz_1e21_V_per_m2": 0.88, "asymmetry": 0.0, "Vzz_axis": "along ⟨111⟩ (towards a neighbouring Cu)", "isotope": "33S", "quadrupole_coupling_size_MHz": 1.48, "highest_NQR_line_MHz": 0.742}}}, "structure": {"cell": {"a": 9.859}, "sites": [["Cu", "4a", 0, 0, 0], ["Co", "4c", 0.25, 0.25, 0.25], ["Cr", "16e", 0.6261, 0.6261, 0.6261], ["S", "16e", 0.3818, 0.3818, 0.3818], ["S", "16e", 0.8674, 0.8674, 0.8674]], "relaxed_in": "r²SCAN", "starting_structure": "a calculated one from the Materials Project"}, "ground_state": {"method": "r²SCAN", "program": "dft", "energy_above_hull_meV_per_atom": 5, "magnetic_order": "ferrimagnetic"}, "notes_on_the_results": {"notes": ["By Löwdin's projections, S1's p orbital along the axis of Vzz holds 1.57 electrons, and the two across it 1.59 each on average; S2's p orbital along the axis of Vzz holds 1.59 electrons, and the two across it 1.56 each on average. These counts move charge from anions to cations, so they compare only between sites with like neighbours, and to about 0.03 electron. In our tests an imbalance of under 0.2 electron followed the gradient poorly.", "At Cr, a coarser mesh of k-points may change the gradient by up to a quarter, or by 0.04 × 10²¹ V/m² where it is small.", "The remaining notes are on the crystal's structure and ground state.", "The Co ions lie on a symmetry axis and, by a rough count from the net moment, may have their d level partly filled, and no run started from a Jahn–Teller distortion that alternates from ion to ion. So r²SCAN could have missed a gap that needs such a distortion, or an order of the orbitals or charges.", "The ground state's Fermi level lies about 0.2 eV below a gap of about 0.6 eV, with 1 hole between them for every 14 atoms."]}, "run_times": {"this_property": ["r²SCAN single point with electric field gradients (14 atoms, 9×9×9 k-mesh, spin-polarised): 38 s on 16 vCPUs (AMD EPYC).", "r²SCAN single point with electric field gradients (14 atoms, 7×7×7 k-mesh, spin-polarised): 71 s on 4 vCPUs (AMD EPYC).", "r²SCAN single point (14 atoms, 7×7×7 k-mesh, spin-polarised): 73 s on 4 vCPUs (AMD EPYC).", "Together these used 20 vCPU-minutes."]}}